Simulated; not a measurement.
{"formula": "VO2", "space_group": "Pnma", "property": "Bader charges", "method": {"name": "r²SCAN+U (U = 1 eV on V), with Bader's analysis of the density", "program": "our DFT code", "known_error": "In our tests on over 100 crystals, our DFT code's and VASP's mean charges of an element differed by 0.01 e in the median, and by about 0.3 e at most, in perchlorates, where our DFT code's match a calculation with all the electrons."}, "notes": ["Sites are numbered by element in the order of the structure's list, and are given only where an element's atoms differ by 0.05 e or more.", "A Bader charge is not an oxidation state: in a salt it's usually smaller, and in an alloy it also counts how the atoms share the space.", "Our own script averages the atoms' charges, and gives any maximum of the density on a bond between two like atoms of a non-metal or metalloid to those atoms.", "The remaining notes are on the crystal's structure and ground state.", "A real form can lie above another if it is made at high pressure or temperature. DFT can also misrank two forms, as r²SCAN puts rutile above anatase, and hcp Co above bcc.", "r²SCAN+U can choose the wrong magnetic order, or give one to a crystal that really has none.", "A U can give moments to a compound with one d electron that really has none, as it does the metal SrVO₃, and VO₂, whose ions really pair."], "caution": "The crystal's structure or ground state is in some doubt; see the notes after the results.", "structure": {"cell": {"a": 9.178, "b": 3.014, "c": 4.659}, "sites": [["V", "4c", 0.1357, 0.25, 0.0287], ["O", "4c", 0.2747, 0.25, 0.714], ["O", "4c", 0.4623, 0.25, 0.3032]], "relaxed_in": "r²SCAN+U (U = 1 eV on V)", "starting_structure": "a calculated one from the Alexandria database"}, "values": {"mean_charges_e": {"V": 2.21, "O": -1.1}, "charges_of_unlike_sites_e": {"O1": -1.15, "O2": -1.06}, "mean_basin_volumes_Å3": {"V": 7.0, "O": 12.6}}, "ground_state": {"method": "r²SCAN+U", "program": "our DFT code", "energy_above_hull_meV_per_atom": 55, "magnetic_order": "ferromagnetic"}, "notes_on_the_results": {"notes": ["The remaining notes are on the crystal's structure and ground state.", "The crystal lies 55 meV per atom above another structure of this formula, one from our own calculations in space group P2_1/c.", "Another structure of this formula, a measured one (COD 3000344) in space group P2_1/c, lies 46 meV per atom below the crystal."]}, "run_times": {"this_property": ["Our DFT code, r²SCAN+U single point with Bader charges (12 atoms, 288 k-points, spin-polarised): 67 s on 4 vCPUs (AMD EPYC)."]}}